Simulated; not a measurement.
{"formula": "Ti3Al", "space_group": "P6_3/mmc", "property": "surface energy and work function", "of": {"face": "(1 0 -1 0)", "termination": "TiAl, with 2 Ti at 0.83 Å beneath it as cut"}, "method": {"name": "r²SCAN on a slab", "program": "dft", "known_error": "In our r²SCAN tests, work functions were 0.2 eV too low on average and up to 0.7 (37 faces of 16 crystals), and five elements' mean surface energies within 21% of measurement; compounds' are untested."}, "notes": ["The surface stress is rough: in our test on one face of a metal, it went from 0.8 to 1.9 N/m with the mesh and the thickness.", "The cut breaks 30.1 Ti–Al (2.83 to 2.87 Å) and 15.0 Ti–Ti (2.81 Å) bonds per nm², for the two new faces together.", "The slab is bare and stoichiometric. A learned potential (PET-OMat) chose its cut and starting positions, from which r²SCAN relaxed it. A reconstruction may have been missed, and no other thickness was tried."], "caution": "The crystal's structure or ground state is in some doubt; see the notes after the results.", "values": {"surface_energy_J_per_m2": 2.17, "work_function_eV": 4.14, "tensile_surface_stress_averaged_over_directions_N_per_m": 2.2, "outer_atoms_move_out_from_slab_middle_A": {"Al": -0.04, "Ti": 0.0}}, "structure": {"cell": {"a": 5.747, "c": 4.631}, "sites": [["Ti", "6h", 0.8298, 0.6596, 0.25], ["Al", "2c", "1/3", "2/3", 0.25]], "relaxed_in": "r²SCAN", "starting_structure": "a calculated one from the Materials Project", "slab": {"atoms": 24, "thickness_A": 14.9, "surface_cell": {"a": 4.63, "b": 5.75, "gamma": 90.0}}}, "ground_state": {"method": "r²SCAN", "program": "dft", "energy_above_hull_meV_per_atom": 0, "magnetic_order": "none"}, "notes_on_the_results": {"notes": ["Another cut of this face gives 2.21 J/m².", "The remaining notes are on the crystal's structure and ground state.", "Learned potentials relaxed some other structures of this formula and put them higher, and DFT didn't calculate them, so one may still be lower."]}, "run_times": {"this_property": ["The learned potential PET-OMat, first guess at the structure, which DFT may not use (8 atoms): 8 s on 4 vCPUs (AMD EPYC).", "The learned potential PET-OMat, screening and relaxations of candidate slabs, 3 runs (at most 112 atoms): from 31 s (1 face) to 98 s (12 faces) on 16 vCPUs (AMD EPYC), summing to 2.9 min.", "r²SCAN relaxation in a fixed cell, 4 runs (24 atoms, cell with vacuum): from 48 s (49 k-points, 4 steps) to 78 s (56 k-points, 4 steps) on 16 vCPUs, summing to 4.2 min.", "r²SCAN single point, 4 runs (24 atoms, cell with vacuum): from 18 s (100 k-points) to 48 s (120 k-points) on 16 vCPUs, summing to 1.8 min.", "r²SCAN single point, 3 runs (8 atoms): from 9 s (1,400 k-points) to 39 s (1,680 k-points) on 4 vCPUs (AMD EPYC), summing to 75 s.", "Together these used 2.5 vCPU-hours.", "These runs were for 4 cuts of its faces together."]}}